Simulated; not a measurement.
{"film": "amorphous InGaZnO₄ (cooled at 270 K/ps)", "defect": "one H in an oxygen vacancy", "method": "Plane-wave PAW DFT in VASP 6.6.1, with the potentials In_d, Ga_d_GW, Zn, O and H, at 450 eV, in a periodic amorphous cell of about 72 metal atoms, made self-consistent at the one k-point (¼, ¼, ¼). Each run begins with a rough one in PBEsol, which in a charged cell gives a BRMIX warning, as it starts from neutral atoms. Every run is a single point at a structure that r²SCAN relaxed in our DFT code, in a cell that a learned potential had quenched. A defect's structure is a minimum from a search about one site. It needn't be the lowest there, nor its charge the stable one. The cell has one defect for about 100 O, and a uniform background cancels any charge. Its O are matched to the perfect film's by the least movement, which also names any vacant site, and a distance from the defect is from the nearest of that site and its H. r²SCAN and LAK are meta-GGAs, and HSE06 is a screened hybrid. A shift is a core electron's binding energy, as XPS sees it, less its element's mean in the perfect cell. An initial-state shift has no hole, and is that of the depth of r²SCAN's 1s level, for the metals too. A shift with the hole comes from the cost in total energy of taking an electron from one atom's O 1s, In 3d, Ga 2p or Zn 2p shell and out of the cell, while the valence electrons relax, without spin, and the atoms and the other core electrons are held. That cost less the 1s level's depth is set against its mean over eight O, or two atoms of that metal, drawn at random from the perfect cell, and the difference is added to the initial-state shift. A defect's cell is aligned with the perfect one on the levels of the half of the atoms that lie furthest from the defect. The atoms described are any hydroxyl's O, the nearest metal to any H on metal and, where electrons are trapped, the nearby metal or pair of metals whose spheres gain most s electrons in r²SCAN. Beside an H, those must also match the metals that hold the electrons in our DFT code. If that leaves no O or no metal, the most changed one is added, which is that within 4 Å whose 1s level the defect moves most, up or down. In, Ga and Zn count as bonded to O within 2.65, 2.35 and 2.5 Å, and to H within 2.45, 2.2 and 2.25, and H to O within 1.3.", "film's_making": "The film is modelled by 8 cubic, periodic and stoichiometric cells of 168 atoms, with no surface and no hydrogen of their own. A learned potential cooled each from a melt, at 270 K/ps from 1,900 to 700 K, at no pressure. r²SCAN relaxed the cells to zero pressure, though a cube keeps a shear stress of about 1 GPa, and aged them: it put a vacancy (neutral, and +2) or a proton at each O, or a hydride beside each metal atom, relaxed, undid that and relaxed again, and kept any form that was over 0.04 eV lower with no O–O or metal–metal bond. A wider search can still find lower ones. A sputtered or ALD film isn't made so, and its structure may differ.", "known_errors": "An initial-state shift can have the wrong sign beside a defect: in our first 450 or so defects, r²SCAN's hole added 0.4 to 1.0 eV at a hydroxyl, and took 0.3 to 1.0 eV from a metal with trapped electrons, 0.2 ± 0.1 from a hydride's metal and 0.1 ± 0.2 from an O beside a vacancy. Beside a charged defect that was alone, with no free carriers, the shifts would be roughly 0.2 eV higher for each positive charge and lower for each negative one, which can be 100% of them, and that isn't added. The few drawn atoms leave the zero of the shifts with a hole unsure by about 0.04 eV, or 8% of a shift of 0.5 eV. In five defects' cells, a cutoff of 600 eV or four k-points moved r²SCAN's shifts by at most 0.01 eV, or 2% of their mean size. Between gases, such shifts were within about 5% of those of PySCF with all electrons, though each metal had only two or three gases. No larger cell was tried, and no second code has repeated a film.", "lab_check": "Against hydroxyls' measured O 1s shifts in eight crystalline hydroxides and oxyhydroxides, r²SCAN's were 14% (0.16 eV) off on average, mostly too small, which passes our bar of 25%. LAK's and HSE06's were 12% off. In amorphous InGaZnO₄, ZnGa₂O₄ and ZnAl₂O₄, seven separations of O 1s from a metal's line, less the same in that metal's own oxide, were 92% (0.23 eV) off in r²SCAN, which misses that bar, though the sources themselves scatter by 0.1 to 0.3 eV. The shifts of metal–metal bonds in GaSe and InSe had the right sign and were 33% too small, but are too few for a test. No shift at a vacancy or a hydride was checked.", "series": "XPS shifts: single H atoms in oxygen vacancies in amorphous InGaZnO₄ (cooled at 270 K/ps)", "cell": {"name": "cell 5, site 112", "atoms_with_no_defect": "In24 Ga24 Zn24 O96", "side_Å": 12.91, "film's_density_g/cm³": 5.75}, "charge": "+1", "hydrogen_is": "H on metal", "metals_about_the_vacant_site_in_the_perfect_film": "In2Ga2", "atoms_within_4_Å_of_the_defect_or_described_below,_by_their_numbers_in_this_cell,_xyz_in_Å": "the vacant site: -0.24 -0.08 0.40; H 167: 0.00 0.00 0.00; Ga 39: -0.34 0.96 -1.24; In 13: -0.95 1.40 1.79; O 84: -2.56 0.21 1.29; O 78: -0.69 2.45 -0.11; O 74: 2.26 -0.32 1.14; Ga 34: 1.39 -1.90 1.14; O 117: 0.87 -2.39 -0.52; O 109: -1.76 -0.01 -1.95; In 4: -2.74 -0.93 -0.38; O 115: 0.01 0.25 3.25; O 79: 0.68 1.49 -2.61; O 97: 0.15 -2.52 2.37; O 163: -2.22 -2.85 0.20; O 81: 0.83 2.72 2.13; In 2: 2.10 1.12 2.66; O 159: 2.27 2.77 -0.39; Zn 66: 2.48 1.71 -2.00; Zn 49: -0.67 -3.54 -0.96; In 15: 2.40 -2.11 -1.93; Ga 38: 0.90 3.64 0.43; Ga 45: -0.48 -1.46 3.98; Zn 68: -1.61 -3.32 2.02; O 92: 3.36 -0.06 -1.93", "atoms": [{"line": "O 1s of atom 159", "is": "the most changed O within 4 Å", "neighbours_(and_how_many_O_each_metal_has)": "Ga at 1.83 Å (5 O), Zn at 1.90 Å (4 O), Zn at 1.94 Å (4 O)", "from_the_defect_Å": 3.6, "in_the_perfect_film": "Ga at 1.95 Å (5 O), Zn at 2.02 Å (5 O), Zn at 2.04 Å (4 O), In at 2.25 Å (5 O)", "moved_from_there_Å": 0.48, "initial-state_shift_in_r²SCAN_eV": -0.8, "of_which_the_change_from_the_perfect_film_eV": -0.75, "shift_with_the_hole_eV": {"r²SCAN": -0.71, "LAK": -0.74, "HSE06": -0.79}}, {"line": "Ga 2p of atom 39", "is": "the nearest metal to an H on metal", "neighbours": "O at 1.78, 1.86 and 1.90 Å; H at 1.60 Å; nearest metal Zn at 3.02 Å", "from_the_defect_Å": 1.6, "in_the_perfect_film": "O at 1.77, 1.83, 1.85 and 1.92 Å; nearest metal In at 2.98 Å", "moved_from_there_Å": 0.18, "initial-state_shift_in_r²SCAN_eV": -0.33, "of_which_the_change_from_the_perfect_film_eV": -0.13, "shift_with_the_hole_eV": {"r²SCAN": -0.42, "LAK": -0.48, "HSE06": -0.44}}], "other_atoms_within_4_Å": {"columns": "the atom (and its neighbours), its distance from the defect in Å, its initial-state shift in r²SCAN, and the change in that from the perfect film, in eV", "rows": ["In 13 (5 O, was 6 O) 2.15 0.09 0.32", "O 84 (In2Zn) 2.50 -0.09 0.23", "O 78 (In2Ga2) 2.54 -0.02 -0.17", "O 74 (In2Ga) 2.55 -0.24 -0.20", "Ga 34 (4 O) 2.56 0.07 0.20", "O 117 (InGaZn) 2.59 -0.08 0.19", "O 109 (InGa2) 2.63 0.03 0.12", "In 4 (5 O) 2.75 0.37 0.19", "O 115 (In2GaZn, was InGaZn) 2.89 0.17 0.51", "O 79 (GaZn2) 3.08 -0.65 -0.17", "O 97 (InGa2Zn) 3.15 0.53 0.16", "O 163 (In2Zn2) 3.41 0.58 -0.03", "O 81 (In2GaZn) 3.47 0.46 -0.11", "In 2 (5 O) 3.47 0.01 -0.10", "Zn 66 (4 O) 3.62 -0.88 -0.39", "Zn 49 (4 O) 3.73 0.12 -0.02", "In 15 (6 O) 3.73 -0.22 -0.03", "Ga 38 (5 O) 3.78 -0.14 -0.28", "Ga 45 (5 O) 3.85 0.07 0.14", "Zn 68 (4 O) 3.87 0.51 -0.08", "O 92 (In2Zn2) 3.88 -0.16 -0.07"]}, "initial-state_shifts_in_r²SCAN_of_the_cell's_95_O": {"mean_change_from_the_perfect_film_of_the_12_within_4_Å_eV": -0.02, "greatest_eV": {"here": 1.02, "at_the_same_sites_in_the_perfect_film": 0.98}, "number_over_+0.8_eV": {"here": 3, "at_the_same_sites_in_the_perfect_film": 1}}, "rough_addition_to_the_shifts_beside_the_defect_if_it_were_alone,_with_no_background_or_free_carriers,_as_a_point_charge_in_the_film's_calculated_static_permittivity_eV": 0.21, "mean_seconds_for_one_hole_on_16_vCPUs,_with_the_last_two_starting_from_r²SCAN's_orbitals": {"the start in PBEsol": 237, "r²SCAN": 435, "LAK": 468, "HSE06": 2506}, "run_times": ["r²SCAN ground state, with core levels and field gradients, in VASP, 2 runs (168 atoms): 610 to 855 s each on 16 vCPUs (Intel Xeon).", "single points with a core hole in r²SCAN, then LAK, then HSE06, in VASP, 2 runs (168 atoms): 2,765 to 4,529 s each on 16 vCPUs (AMD EPYC).", "LAK ground state, with core levels and field gradients, in VASP (168 atoms): 876 s on 16 vCPUs (AMD EPYC).", "HSE06 ground state, with core levels and field gradients, in VASP (168 atoms): 3,064 s on 16 vCPUs (AMD EPYC)."]}